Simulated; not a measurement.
{"series": "the passivants of one N vacancy (at N71, a vacancy of N) in a stack of Si₃N₄ on the polar faces of GaN, by the passivant", "what_changes": "the passivant", "about": "These values are gathered from the members' own records, and the series may have further members that aren't given here. A pair of members is compared in the methods that have both. The methods disagree on it if two put it in opposite orders, each by more than any stated margin, and it's otherwise too close to tell if one is within that margin. Signs are counted likewise. A percentage is null where the mean size is within the margin. Agreement between methods doesn't show that they're right.", "quantities": [{"quantity": "the binding energy against the free atoms or radicals, in eV, with the Fermi level at mid-gap in GaN", "methods_and_checks": ["Plane-wave PAW DFT, with waves that fade out about a cutoff of 510 eV and end at 561, the one k-point (¼, ¼, ¼) and 0.01 eV of Gaussian smearing. The meta-GGA r²SCAN and the screened hybrid HSE06 each relaxed all the atoms, at a fixed lattice. The learned potential PET-MAD proposed the forms. Each defect is in its lowest held charge, and a group such as OH is whole unless a note says otherwise. A layer's band edges are calculated apart, in the same functional on a k-mesh, and lined up by the potential at its inner atoms. They are the bulk material's, and lack a thin layer's confinement, though a monolayer's are those of the lone sheet. A crystal's have r²SCAN's shift from spin–orbit coupling, which nothing else has, and a glass's lie in the tails of its bands. Against 10 measured activation energies of H₂'s reaction with dangling bonds and of the H's loss, with zero-point terms, HSE06 was 0.35 eV off on average (16% of their size). That missed our marks, but beat predicting no change between like cases. The others' mean misses were: HISS 0.36 eV (17%), r²SCAN 0.39 eV (18%). At the Si and Ge of a channel, its barriers counted from H₂ in the gas were on average 0.33 eV too low (21%), and its energies to free an H atom 0.48 eV too high (18%). Some of the measured barriers count from H₂ dissolved in the oxide, which could move that first error by 0.1 eV (6%) either way. Those are all in Si, SiGe, SiC or SiO₂, and no other material's, passivant's or step's energy was checked. r²SCAN's anharmonic X–H stretches were on average 2.6% from 12 measured ones, some of them on free surfaces. That failed our check, as it did no better between like cases than predicting no change. Against 10 measured levels of dangling bonds at Si and SiC under SiO₂, HSE06 was 0.58 eV off on average (28% of the gap). That failed our check, as it did no better between like cases than predicting no change. On Si its +1/0 levels were on average 0.31 eV too low (28%), and its 0/−1 levels 0.13 eV too high (12%). On SiC those of a C adatom over a second-layer C, which may not be the measured centre, were 2.01 eV too high (62%). On the hollow site, which was tried afterwards, its +1/0 level was 0.43 eV too low (13%), and its 0/−1 level 0.92 eV too high (28%). Against 46 measured levels of main-group defects in bulk crystals, placed in the middle of such stacks' channels, HSE06 gave a value for 43, and was 0.13 eV off on average (7% of the gap). That missed our marks, but beat predicting no change between like cases. Against 24 measured levels of transition metals placed likewise, HSE06 was 0.18 eV off on average (13% of the gap). That passed our check. Against 9 measured levels in insulators, which are less surely assigned, HSE06 gave a value for 7, and was 0.54 eV off on average (8% of the insulator's calculated gap), mostly too low. That missed our marks, but beat predicting no change between like cases. Against 36 measured valence offsets at insulators, HSE06 was 0.73 eV off on average (36% of their size), mostly too low. That missed our marks, but beat predicting no change between like cases. HSE06's isotropic hyperfine couplings were a median of 22% from 9 measured ones. That missed our marks, but beat predicting no change between like cases. For Si₃N₄ on the polar faces of GaN, the HSE06 barrier for holes from amorphous Si₃N₄ into GaN, at its (0001) face, is 0.10 eV (23%) over the median of 4 laboratories' measurements, which span 1.6 eV. For Si₃N₄ on the polar faces of GaN, the HSE06 barrier for holes from GaN into amorphous Si₃N₄, at its (000-1) face, is 0.51 eV (11% of the latter layer's calculated gap) under the median of 2 laboratories' measurements. At the nitride's K centre (a dangling bond on Si with three N behind it), HSE06 had the neutral's spin on that Si, as measured, at 6 of 6 sites, and the measured negative U at 2 of 6 sites (with no value at 1). The mean of its two levels was 1.22 eV too low (27% of the gap). This is no independent check. "], "members": [{"member": "2 H", "note": "At mid-gap HSE06 has the charge +1 when bare, and +3 with the passivant.", "HSE06": 4.49, "HISS": 4.54, "r²SCAN": 4.34}, {"member": "F", "note": "At mid-gap HSE06 has the charge +1 when bare, and +2 with the passivant.", "HSE06": 4.88, "HISS": 5.16, "r²SCAN": 5.04}, {"member": "H", "note": "At mid-gap HSE06 has the charge +1 when bare, and +2 with the passivant. In HSE06's charge +2 the passivant is beyond a covalent bond's length from every atom of the stack.", "HSE06": 2.0, "HISS": 2.11, "r²SCAN": 1.96}, {"member": "O", "note": "At mid-gap HSE06 has the charge +1 when bare, and +1 with the passivant.", "HSE06": 7.85, "HISS": 8.13, "r²SCAN": 8.17}], "agreement": {"margin": 0.05, "all methods": {"on_each_member's_sign": {"agree": 4, "disagree": 0}, "on_each_pair's_order": {"agree": 6, "disagree": 0}}, "HISS against HSE06": {"on_each_member's_sign": {"agree": 4, "disagree": 0}, "on_each_pair's_order": {"agree": 6, "disagree": 0}, "mean_difference": 0.18, "mean_absolute_difference_as_percent_of_the_mean_size": 3.7, "mean_absolute_difference_in_changes_between_members_as_percent_of_their_mean_size": 4.8}, "r²SCAN against HSE06": {"on_each_member's_sign": {"agree": 4, "disagree": 0}, "on_each_pair's_order": {"agree": 6, "disagree": 0}, "mean_difference": 0.0725, "mean_absolute_difference_as_percent_of_the_mean_size": 3.5, "mean_absolute_difference_in_changes_between_members_as_percent_of_their_mean_size": 9.0}}}, {"quantity": "the energy that passivation takes up, in eV, with atoms exchanged with their elements and the Fermi level at mid-gap in GaN"}, {"quantity": "the level +2/+1 with the passivant, in eV over the valence edge of GaN", "methods_and_checks": ["Plane-wave PAW DFT, with waves that fade out about a cutoff of 510 eV and end at 561, the one k-point (¼, ¼, ¼) and 0.01 eV of Gaussian smearing. The meta-GGA r²SCAN and the screened hybrid HSE06 each relaxed all the atoms, at a fixed lattice. The learned potential PET-MAD proposed the forms. Each defect is in its lowest held charge, and a group such as OH is whole unless a note says otherwise. A layer's band edges are calculated apart, in the same functional on a k-mesh, and lined up by the potential at its inner atoms. They are the bulk material's, and lack a thin layer's confinement, though a monolayer's are those of the lone sheet. A crystal's have r²SCAN's shift from spin–orbit coupling, which nothing else has, and a glass's lie in the tails of its bands. Against 10 measured activation energies of H₂'s reaction with dangling bonds and of the H's loss, with zero-point terms, HSE06 was 0.35 eV off on average (16% of their size). That missed our marks, but beat predicting no change between like cases. The others' mean misses were: HISS 0.36 eV (17%), r²SCAN 0.39 eV (18%). At the Si and Ge of a channel, its barriers counted from H₂ in the gas were on average 0.33 eV too low (21%), and its energies to free an H atom 0.48 eV too high (18%). Some of the measured barriers count from H₂ dissolved in the oxide, which could move that first error by 0.1 eV (6%) either way. Those are all in Si, SiGe, SiC or SiO₂, and no other material's, passivant's or step's energy was checked. r²SCAN's anharmonic X–H stretches were on average 2.6% from 12 measured ones, some of them on free surfaces. That failed our check, as it did no better between like cases than predicting no change. Against 10 measured levels of dangling bonds at Si and SiC under SiO₂, HSE06 was 0.58 eV off on average (28% of the gap). That failed our check, as it did no better between like cases than predicting no change. On Si its +1/0 levels were on average 0.31 eV too low (28%), and its 0/−1 levels 0.13 eV too high (12%). On SiC those of a C adatom over a second-layer C, which may not be the measured centre, were 2.01 eV too high (62%). On the hollow site, which was tried afterwards, its +1/0 level was 0.43 eV too low (13%), and its 0/−1 level 0.92 eV too high (28%). Against 46 measured levels of main-group defects in bulk crystals, placed in the middle of such stacks' channels, HSE06 gave a value for 43, and was 0.13 eV off on average (7% of the gap). That missed our marks, but beat predicting no change between like cases. Against 24 measured levels of transition metals placed likewise, HSE06 was 0.18 eV off on average (13% of the gap). That passed our check. Against 9 measured levels in insulators, which are less surely assigned, HSE06 gave a value for 7, and was 0.54 eV off on average (8% of the insulator's calculated gap), mostly too low. That missed our marks, but beat predicting no change between like cases. Against 36 measured valence offsets at insulators, HSE06 was 0.73 eV off on average (36% of their size), mostly too low. That missed our marks, but beat predicting no change between like cases. HSE06's isotropic hyperfine couplings were a median of 22% from 9 measured ones. That missed our marks, but beat predicting no change between like cases. For Si₃N₄ on the polar faces of GaN, the HSE06 barrier for holes from amorphous Si₃N₄ into GaN, at its (0001) face, is 0.10 eV (23%) over the median of 4 laboratories' measurements, which span 1.6 eV. For Si₃N₄ on the polar faces of GaN, the HSE06 barrier for holes from GaN into amorphous Si₃N₄, at its (000-1) face, is 0.51 eV (11% of the latter layer's calculated gap) under the median of 2 laboratories' measurements. At the nitride's K centre (a dangling bond on Si with three N behind it), HSE06 had the neutral's spin on that Si, as measured, at 6 of 6 sites, and the measured negative U at 2 of 6 sites (with no value at 1). The mean of its two levels was 1.22 eV too low (27% of the gap). This is no independent check. "], "members": [{"member": "2 H", "note": "In HSE06 these two charges are never the lowest together.", "HSE06": 1.3, "HISS": 1.5, "TASK": 0.68, "r²SCAN": 0.69}, {"member": "F", "note": "In HSE06 these two charges are never the lowest together.", "HSE06": 2.88, "HISS": 3.35, "TASK": 2.69, "r²SCAN": 2.28}, {"member": "H", "note": "In HSE06 these two charges are never the lowest together. In HSE06's charge +2 the passivant is beyond a covalent bond's length from every atom of the stack.", "HSE06": 2.44, "HISS": 2.9, "TASK": 2.03, "r²SCAN": 1.8}], "agreement": {"margin": 0.05, "HISS against HSE06": {"on_each_member's_sign": {"agree": 3, "disagree": 0}, "on_each_pair's_order": {"agree": 3, "disagree": 0}, "mean_difference": 0.377, "mean_absolute_difference_as_percent_of_the_mean_size": 17.1, "mean_absolute_difference_in_changes_between_members_as_percent_of_their_mean_size": 17.1}, "TASK against HSE06": {"on_each_member's_sign": {"agree": 3, "disagree": 0}, "on_each_pair's_order": {"agree": 3, "disagree": 0}, "mean_difference": -0.407, "mean_absolute_difference_as_percent_of_the_mean_size": 18.4, "mean_absolute_difference_in_changes_between_members_as_percent_of_their_mean_size": 27.2}, "r²SCAN against HSE06": {"on_each_member's_sign": {"agree": 3, "disagree": 0}, "on_each_pair's_order": {"agree": 3, "disagree": 0}, "mean_difference": -0.617, "mean_absolute_difference_as_percent_of_the_mean_size": 27.9, "mean_absolute_difference_in_changes_between_members_as_percent_of_their_mean_size": 2.5}}}, {"quantity": "the level +1/0 with the passivant, in eV over the valence edge of GaN", "methods_and_checks": ["Plane-wave PAW DFT, with waves that fade out about a cutoff of 510 eV and end at 561, the one k-point (¼, ¼, ¼) and 0.01 eV of Gaussian smearing. The meta-GGA r²SCAN and the screened hybrid HSE06 each relaxed all the atoms, at a fixed lattice. The learned potential PET-MAD proposed the forms. Each defect is in its lowest held charge, and a group such as OH is whole unless a note says otherwise. A layer's band edges are calculated apart, in the same functional on a k-mesh, and lined up by the potential at its inner atoms. They are the bulk material's, and lack a thin layer's confinement, though a monolayer's are those of the lone sheet. A crystal's have r²SCAN's shift from spin–orbit coupling, which nothing else has, and a glass's lie in the tails of its bands. Against 10 measured activation energies of H₂'s reaction with dangling bonds and of the H's loss, with zero-point terms, HSE06 was 0.35 eV off on average (16% of their size). That missed our marks, but beat predicting no change between like cases. The others' mean misses were: HISS 0.36 eV (17%), r²SCAN 0.39 eV (18%). At the Si and Ge of a channel, its barriers counted from H₂ in the gas were on average 0.33 eV too low (21%), and its energies to free an H atom 0.48 eV too high (18%). Some of the measured barriers count from H₂ dissolved in the oxide, which could move that first error by 0.1 eV (6%) either way. Those are all in Si, SiGe, SiC or SiO₂, and no other material's, passivant's or step's energy was checked. r²SCAN's anharmonic X–H stretches were on average 2.6% from 12 measured ones, some of them on free surfaces. That failed our check, as it did no better between like cases than predicting no change. Against 10 measured levels of dangling bonds at Si and SiC under SiO₂, HSE06 was 0.58 eV off on average (28% of the gap). That failed our check, as it did no better between like cases than predicting no change. On Si its +1/0 levels were on average 0.31 eV too low (28%), and its 0/−1 levels 0.13 eV too high (12%). On SiC those of a C adatom over a second-layer C, which may not be the measured centre, were 2.01 eV too high (62%). On the hollow site, which was tried afterwards, its +1/0 level was 0.43 eV too low (13%), and its 0/−1 level 0.92 eV too high (28%). Against 46 measured levels of main-group defects in bulk crystals, placed in the middle of such stacks' channels, HSE06 gave a value for 43, and was 0.13 eV off on average (7% of the gap). That missed our marks, but beat predicting no change between like cases. Against 24 measured levels of transition metals placed likewise, HSE06 was 0.18 eV off on average (13% of the gap). That passed our check. Against 9 measured levels in insulators, which are less surely assigned, HSE06 gave a value for 7, and was 0.54 eV off on average (8% of the insulator's calculated gap), mostly too low. That missed our marks, but beat predicting no change between like cases. Against 36 measured valence offsets at insulators, HSE06 was 0.73 eV off on average (36% of their size), mostly too low. That missed our marks, but beat predicting no change between like cases. HSE06's isotropic hyperfine couplings were a median of 22% from 9 measured ones. That missed our marks, but beat predicting no change between like cases. For Si₃N₄ on the polar faces of GaN, the HSE06 barrier for holes from amorphous Si₃N₄ into GaN, at its (0001) face, is 0.10 eV (23%) over the median of 4 laboratories' measurements, which span 1.6 eV. For Si₃N₄ on the polar faces of GaN, the HSE06 barrier for holes from GaN into amorphous Si₃N₄, at its (000-1) face, is 0.51 eV (11% of the latter layer's calculated gap) under the median of 2 laboratories' measurements. At the nitride's K centre (a dangling bond on Si with three N behind it), HSE06 had the neutral's spin on that Si, as measured, at 6 of 6 sites, and the measured negative U at 2 of 6 sites (with no value at 1). The mean of its two levels was 1.22 eV too low (27% of the gap). This is no independent check. "], "members": [{"member": "2 H", "note": "In HSE06 these two charges are never the lowest together.", "HSE06": 3.36, "HISS": 3.9, "TASK": 3.08, "r²SCAN": 2.73}, {"member": "F", "note": "In HSE06 these two charges are never the lowest together.", "HSE06": 2.32, "HISS": 2.77, "TASK": 1.95, "r²SCAN": 1.76}, {"member": "H", "note": "In HSE06 these two charges are never the lowest together. In HSE06's charge +2 the passivant is beyond a covalent bond's length from every atom of the stack.", "HSE06": 1.97, "HISS": 2.4, "TASK": 1.5, "r²SCAN": 1.41}], "agreement": {"margin": 0.05, "HISS against HSE06": {"on_each_member's_sign": {"agree": 3, "disagree": 0}, "on_each_pair's_order": {"agree": 3, "disagree": 0}, "mean_difference": 0.473, "mean_absolute_difference_as_percent_of_the_mean_size": 18.6, "mean_absolute_difference_in_changes_between_members_as_percent_of_their_mean_size": 7.9}, "TASK against HSE06": {"on_each_member's_sign": {"agree": 3, "disagree": 0}, "on_each_pair's_order": {"agree": 3, "disagree": 0}, "mean_difference": -0.373, "mean_absolute_difference_as_percent_of_the_mean_size": 14.6, "mean_absolute_difference_in_changes_between_members_as_percent_of_their_mean_size": 13.7}, "r²SCAN against HSE06": {"on_each_member's_sign": {"agree": 3, "disagree": 0}, "on_each_pair's_order": {"agree": 3, "disagree": 0}, "mean_difference": -0.583, "mean_absolute_difference_as_percent_of_the_mean_size": 22.9, "mean_absolute_difference_in_changes_between_members_as_percent_of_their_mean_size": 5.0}}}, {"quantity": "the level 0/−1 with the passivant, in eV over the valence edge of GaN", "methods_and_checks": ["Plane-wave PAW DFT, with waves that fade out about a cutoff of 510 eV and end at 561, the one k-point (¼, ¼, ¼) and 0.01 eV of Gaussian smearing. The meta-GGA r²SCAN and the screened hybrid HSE06 each relaxed all the atoms, at a fixed lattice. The learned potential PET-MAD proposed the forms. Each defect is in its lowest held charge, and a group such as OH is whole unless a note says otherwise. A layer's band edges are calculated apart, in the same functional on a k-mesh, and lined up by the potential at its inner atoms. They are the bulk material's, and lack a thin layer's confinement, though a monolayer's are those of the lone sheet. A crystal's have r²SCAN's shift from spin–orbit coupling, which nothing else has, and a glass's lie in the tails of its bands. Against 10 measured activation energies of H₂'s reaction with dangling bonds and of the H's loss, with zero-point terms, HSE06 was 0.35 eV off on average (16% of their size). That missed our marks, but beat predicting no change between like cases. The others' mean misses were: HISS 0.36 eV (17%), r²SCAN 0.39 eV (18%). At the Si and Ge of a channel, its barriers counted from H₂ in the gas were on average 0.33 eV too low (21%), and its energies to free an H atom 0.48 eV too high (18%). Some of the measured barriers count from H₂ dissolved in the oxide, which could move that first error by 0.1 eV (6%) either way. Those are all in Si, SiGe, SiC or SiO₂, and no other material's, passivant's or step's energy was checked. r²SCAN's anharmonic X–H stretches were on average 2.6% from 12 measured ones, some of them on free surfaces. That failed our check, as it did no better between like cases than predicting no change. Against 10 measured levels of dangling bonds at Si and SiC under SiO₂, HSE06 was 0.58 eV off on average (28% of the gap). That failed our check, as it did no better between like cases than predicting no change. On Si its +1/0 levels were on average 0.31 eV too low (28%), and its 0/−1 levels 0.13 eV too high (12%). On SiC those of a C adatom over a second-layer C, which may not be the measured centre, were 2.01 eV too high (62%). On the hollow site, which was tried afterwards, its +1/0 level was 0.43 eV too low (13%), and its 0/−1 level 0.92 eV too high (28%). Against 46 measured levels of main-group defects in bulk crystals, placed in the middle of such stacks' channels, HSE06 gave a value for 43, and was 0.13 eV off on average (7% of the gap). That missed our marks, but beat predicting no change between like cases. Against 24 measured levels of transition metals placed likewise, HSE06 was 0.18 eV off on average (13% of the gap). That passed our check. Against 9 measured levels in insulators, which are less surely assigned, HSE06 gave a value for 7, and was 0.54 eV off on average (8% of the insulator's calculated gap), mostly too low. That missed our marks, but beat predicting no change between like cases. Against 36 measured valence offsets at insulators, HSE06 was 0.73 eV off on average (36% of their size), mostly too low. That missed our marks, but beat predicting no change between like cases. HSE06's isotropic hyperfine couplings were a median of 22% from 9 measured ones. That missed our marks, but beat predicting no change between like cases. For Si₃N₄ on the polar faces of GaN, the HSE06 barrier for holes from amorphous Si₃N₄ into GaN, at its (0001) face, is 0.10 eV (23%) over the median of 4 laboratories' measurements, which span 1.6 eV. For Si₃N₄ on the polar faces of GaN, the HSE06 barrier for holes from GaN into amorphous Si₃N₄, at its (000-1) face, is 0.51 eV (11% of the latter layer's calculated gap) under the median of 2 laboratories' measurements. At the nitride's K centre (a dangling bond on Si with three N behind it), HSE06 had the neutral's spin on that Si, as measured, at 6 of 6 sites, and the measured negative U at 2 of 6 sites (with no value at 1). The mean of its two levels was 1.22 eV too low (27% of the gap). This is no independent check. "], "members": [{"member": "2 H", "note": "In HSE06 these two charges are never the lowest together.", "HSE06": 2.99, "HISS": 3.53, "TASK": 2.55, "r²SCAN": 2.4}, {"member": "H", "note": "In HSE06's charge +2 the passivant is beyond a covalent bond's length from every atom of the stack.", "HSE06": 3.7, "HISS": 4.26, "TASK": 3.39, "r²SCAN": 3.04}], "agreement": {"margin": 0.05, "HISS against HSE06": {"on_each_member's_sign": {"agree": 2, "disagree": 0}, "on_each_pair's_order": {"agree": 1, "disagree": 0}, "mean_difference": 0.55, "mean_absolute_difference_as_percent_of_the_mean_size": 16.4, "mean_absolute_difference_in_changes_between_members_as_percent_of_their_mean_size": 2.8}, "TASK against HSE06": {"on_each_member's_sign": {"agree": 2, "disagree": 0}, "on_each_pair's_order": {"agree": 1, "disagree": 0}, "mean_difference": -0.375, "mean_absolute_difference_as_percent_of_the_mean_size": 11.2, "mean_absolute_difference_in_changes_between_members_as_percent_of_their_mean_size": 18.3}, "r²SCAN against HSE06": {"on_each_member's_sign": {"agree": 2, "disagree": 0}, "on_each_pair's_order": {"agree": 1, "disagree": 0}, "mean_difference": -0.625, "mean_absolute_difference_as_percent_of_the_mean_size": 18.7, "mean_absolute_difference_in_changes_between_members_as_percent_of_their_mean_size": 9.9}}}, {"quantity": "the level +2/0 with the passivant, in eV over the valence edge of GaN", "methods_and_checks": ["Plane-wave PAW DFT, with waves that fade out about a cutoff of 510 eV and end at 561, the one k-point (¼, ¼, ¼) and 0.01 eV of Gaussian smearing. The meta-GGA r²SCAN and the screened hybrid HSE06 each relaxed all the atoms, at a fixed lattice. The learned potential PET-MAD proposed the forms. Each defect is in its lowest held charge, and a group such as OH is whole unless a note says otherwise. A layer's band edges are calculated apart, in the same functional on a k-mesh, and lined up by the potential at its inner atoms. They are the bulk material's, and lack a thin layer's confinement, though a monolayer's are those of the lone sheet. A crystal's have r²SCAN's shift from spin–orbit coupling, which nothing else has, and a glass's lie in the tails of its bands. Against 10 measured activation energies of H₂'s reaction with dangling bonds and of the H's loss, with zero-point terms, HSE06 was 0.35 eV off on average (16% of their size). That missed our marks, but beat predicting no change between like cases. The others' mean misses were: HISS 0.36 eV (17%), r²SCAN 0.39 eV (18%). At the Si and Ge of a channel, its barriers counted from H₂ in the gas were on average 0.33 eV too low (21%), and its energies to free an H atom 0.48 eV too high (18%). Some of the measured barriers count from H₂ dissolved in the oxide, which could move that first error by 0.1 eV (6%) either way. Those are all in Si, SiGe, SiC or SiO₂, and no other material's, passivant's or step's energy was checked. r²SCAN's anharmonic X–H stretches were on average 2.6% from 12 measured ones, some of them on free surfaces. That failed our check, as it did no better between like cases than predicting no change. Against 10 measured levels of dangling bonds at Si and SiC under SiO₂, HSE06 was 0.58 eV off on average (28% of the gap). That failed our check, as it did no better between like cases than predicting no change. On Si its +1/0 levels were on average 0.31 eV too low (28%), and its 0/−1 levels 0.13 eV too high (12%). On SiC those of a C adatom over a second-layer C, which may not be the measured centre, were 2.01 eV too high (62%). On the hollow site, which was tried afterwards, its +1/0 level was 0.43 eV too low (13%), and its 0/−1 level 0.92 eV too high (28%). Against 46 measured levels of main-group defects in bulk crystals, placed in the middle of such stacks' channels, HSE06 gave a value for 43, and was 0.13 eV off on average (7% of the gap). That missed our marks, but beat predicting no change between like cases. Against 24 measured levels of transition metals placed likewise, HSE06 was 0.18 eV off on average (13% of the gap). That passed our check. Against 9 measured levels in insulators, which are less surely assigned, HSE06 gave a value for 7, and was 0.54 eV off on average (8% of the insulator's calculated gap), mostly too low. That missed our marks, but beat predicting no change between like cases. Against 36 measured valence offsets at insulators, HSE06 was 0.73 eV off on average (36% of their size), mostly too low. That missed our marks, but beat predicting no change between like cases. HSE06's isotropic hyperfine couplings were a median of 22% from 9 measured ones. That missed our marks, but beat predicting no change between like cases. For Si₃N₄ on the polar faces of GaN, the HSE06 barrier for holes from amorphous Si₃N₄ into GaN, at its (0001) face, is 0.10 eV (23%) over the median of 4 laboratories' measurements, which span 1.6 eV. For Si₃N₄ on the polar faces of GaN, the HSE06 barrier for holes from GaN into amorphous Si₃N₄, at its (000-1) face, is 0.51 eV (11% of the latter layer's calculated gap) under the median of 2 laboratories' measurements. At the nitride's K centre (a dangling bond on Si with three N behind it), HSE06 had the neutral's spin on that Si, as measured, at 6 of 6 sites, and the measured negative U at 2 of 6 sites (with no value at 1). The mean of its two levels was 1.22 eV too low (27% of the gap). This is no independent check. "], "members": [{"member": "F", "HSE06": 2.6, "HISS": 3.06, "TASK": 2.32, "r²SCAN": 2.02}, {"member": "H", "note": "In HSE06's charge +2 the passivant is beyond a covalent bond's length from every atom of the stack.", "HSE06": 2.2, "HISS": 2.65, "TASK": 1.76, "r²SCAN": 1.6}], "agreement": {"margin": 0.05, "HISS against HSE06": {"on_each_member's_sign": {"agree": 2, "disagree": 0}, "on_each_pair's_order": {"agree": 1, "disagree": 0}, "mean_difference": 0.455, "mean_absolute_difference_as_percent_of_the_mean_size": 19.0, "mean_absolute_difference_in_changes_between_members_as_percent_of_their_mean_size": 2.5}, "TASK against HSE06": {"on_each_member's_sign": {"agree": 2, "disagree": 0}, "on_each_pair's_order": {"agree": 1, "disagree": 0}, "mean_difference": -0.36, "mean_absolute_difference_as_percent_of_the_mean_size": 15.0, "mean_absolute_difference_in_changes_between_members_as_percent_of_their_mean_size": 40.0}, "r²SCAN against HSE06": {"on_each_member's_sign": {"agree": 2, "disagree": 0}, "on_each_pair's_order": {"agree": 1, "disagree": 0}, "mean_difference": -0.59, "mean_absolute_difference_as_percent_of_the_mean_size": 24.6, "mean_absolute_difference_in_changes_between_members_as_percent_of_their_mean_size": 5.0}}}]}